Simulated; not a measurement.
{"formula": "Li8N2Se", "space_group": "I4_1md", "property": "point defect", "of": {"defect": "Se on N's site"}, "method": {"name": "r²SCAN supercell at one k-point, searched from several starting structures in PBEsol, corrected for its size, and set against HSE06's band edges", "program": "VASP 6.6.1, with our DFT code for the band edges and the permittivity, and pydefect 0.10.1 for the correction"}, "notes": ["Charges from +1 to −1 were calculated, in a supercell of 88 atoms whose images lie 9.9 Å apart. There, at one mean-value k-point, away from Γ, VASP relaxed ten defect structures with PBEsol, and then, with r²SCAN, the best at each charge that the defect held. A relaxation stops, often at its first step in the second functional, once it is predicted to gain under 4 meV more in the first or 8 meV in the second, and that gain is counted. One that runs out of steps may have up to 50 meV left. The size correction (after Kumagai and Oba) uses a static permittivity of 18.5 to 18.6 by axis.", "Aligned by the mean electrostatic potential, HSE06's valence-band top lies 0.59 eV below r²SCAN's, and its conduction-band bottom 0.12 eV below r²SCAN's, whose gap is 2.53 eV with the supercell's settings. Unless it is said below, a deep level stays put while those edges move, so its depth changes by that edge's shift.", "The remaining notes are on the crystal's structure and ground state.", "The gap in r²SCAN is typically 20 to 30% too narrow, by our tests."], "caution": "Some of these results are doubtful; see the notes after them.", "values": {"host_band_gap_eV": 3.0, "stable_charges": [1, 0], "transition_levels": [{"charges": "+1/0", "above_valence_band_eV": 2.99, "below_conduction_band_eV": 0.01, "kind": "shallow donor"}], "formation_energy_with_fermi_level_at_valence_band_top_eV": {"+1": -0.28, "0": 2.71}, "formation_energy_with_fermi_level_in_mid_gap_eV": 1.22, "growth_for_these_energies": {"favours_the_defect": "most", "chemical_potentials_from_elements_at_0_K_eV": {"Se": -4.29, "N": -1.8}, "in_equilibrium_with": ["elemental Li", "solid Li₂Se from the Materials Project"]}, "opposite_growth": {"chemical_potentials_from_elements_at_0_K_eV": {"Se": -3.82, "N": -1.03}, "in_equilibrium_with": ["N₂ gas at 1000 K and 1 bar", "solid Li₃N from the Materials Project"], "adds_to_formation_energy_eV": 0.3}}, "structure": {"cell": {"a": 7.02, "c": 9.897}, "sites": [["Li", "4a", 0, 0, 0], ["Li", "4a", 0, 0, 0.4229], ["Li", "8b", 0, 0.1533, 0.1935], ["Li", "16c", 0.1881, 0.2353, 0.5584], ["N", "8b", 0, 0.2685, 0.3841], ["Se", "4a", 0, 0, 0.7349]], "relaxed_in": "r²SCAN", "starting_structure": "a calculated one from the Materials Project"}, "ground_state": {"method": "r²SCAN", "program": "our DFT code", "energy_above_hull_meV_per_atom": 0, "magnetic_order": "none"}, "notes_on_the_results": {"notes": ["The level (+1/0) is shallow: no deeper state of its electron was found by a search that began in PBEsol, and a hydrogen-like model with a calculated band mass of 0.36 free-electron masses binds it by roughly 0.014 eV.", "At a charge of +1, it has 10 Li at 2.27 to 2.67 Å, where N had 9 Li at 1.92 to 2.18 Å, and 4 Li atoms have moved 0.6 to 0.8 Å off their sites.", "At a charge of −1 the extra electrons spread widely from each of the search's usual starting structures that settled in PBEsol, whose conduction band lies too low. So four distorted starting structures were relaxed again at a k-point where that band lies 0.27 eV higher. None gave a settled structure with those electrons localised in the gap. A DX centre isn't ruled out.", "N₂ is taken as no richer than at 1000 K and 1 bar, and all else is at 0 K. With the Fermi level less than 0.28 eV above the valence-band top its energy is below zero, so it would form until it had pushed the Fermi level back. The supercell's shape and volume were held, and the strain around this Se reaches its images, so the formation energies may be too high or too low.", "Only the nearest neighbours are listed, so longer bonds may be left out. HSE06 often makes so wide a gap too narrow, by a few tenths of an eV or, in the widest, by over 2 eV, so levels may lie further from one edge or both than is given, and one just inside the true gap may be missed. The edges' error also passes into the formation energies of charged states, and of those with a shallow or localised carrier."], "on_the_method": {"known_error": "This sort of defect wasn't checked systematically, but donors' levels deeper than 0.1 eV were 0.4 eV from measured ones on average, and anion vacancies' 0.6 eV; formation energies were 0.5 eV off for Schottky and Frenkel pairs, nearly all in halides, and a like calculation of neutral oxygen vacancies was 0.8 eV off."}}, "run_times": {"this_property": ["Our DFT code, r²SCAN single point (22 atoms, 75 k-points): 10 s on 4 vCPUs (Intel Xeon).", "Our DFT code, HSE06 single point with band energies (22 atoms, 75 k-points, bands at 4 k-points): 1.8 min on 16 vCPUs (Intel Xeon).", "Our DFT code, r²SCAN single point with band energies (22 atoms, 75 k-points, bands at 4 k-points): 12 s on 4 vCPUs (Intel Xeon).", "Our DFT code, r²SCAN DFPT Γ-point phonons, permittivity and Born charges with their ground state (22 atoms, 75 k-points, further k-points of its own for the field's response): 41 s on 16 vCPUs (AMD EPYC).", "pydefect, finite-size charge corrections, 9 runs: 2 to 4 s each on 4 vCPUs (AMD EPYC), summing to 28 s.", "Its runs, timed or not, include those on the perfect crystal, and any on an element, but not those behind its hull of competing phases."]}}